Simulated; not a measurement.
{"formula": "BaEu2V2O8", "space_group": "R-3m", "property": "magnetic ground state among collinear orders", "method": {"name": "r²SCAN", "program": "dft", "known_error": "On compounds whose moments are Eu's in our tests, it told rightly whether a magnet has a net moment or is an antiferromagnet in 40 of 65, gave a net moment to 25 of the 51 antiferromagnets, and gave moments to all 6 that have no magnetic order. Its competing phases and elements may have used any of our builds. Put on one zero, their energies agreed within 0.13 meV per atom in nine of ten, but about one magnetic run in fifty ended in another state."}, "notes": ["The moments are spins alone, and a site's is that within a sphere whose radius is about 0.4 of its atom's shortest bond.", "r²SCAN can make the volume of a compound of divalent Eu 5% too small.", "r²SCAN puts europium's filled 4f states too high, so the real gap may be much wider than r²SCAN's."], "caution": "Some of these results are doubtful; see the notes after them.", "structure": {"cell": {"a": 5.615, "c": 20.247}, "sites": [["Ba", "3a", 0, 0, 0], ["Eu", "6c", 0, 0, 0.2027], ["V", "6c", 0, 0, 0.4092], ["O", "6c", 0, 0, 0.3244], ["O", "18h", 0.168, 0.832, 0.1059]], "relaxed_in": "r²SCAN", "starting_structure": "a calculated one from the Open Quantum Materials Database"}, "values": {"magnetic_order": "ferromagnetic", "kind_of_order_is_decided_in_this_method": true, "net_moment_μB_per_formula_unit": 14.0, "magnetisation_T": 0.89, "site_moments_μB": {"Eu": 6.65, "V": 0.11}, "list_of_orders": [{"order": "parallel spins", "energy_meV_per_magnetic_atom": 0}, {"order": "spins opposed in none of the Eu–Eu pairs at 3.56 Å, none at 5.62 Å and all at 6.20 Å", "energy_meV_per_magnetic_atom": 4.1}, {"order": "spins opposed in 1/6 of the Eu–Eu pairs at 3.56 Å, 1/3 at 5.62 Å and 2/3 at 6.20 Å", "energy_meV_per_magnetic_atom": 6.0}, {"order": "spins opposed in 1/3 of the Eu–Eu pairs at 3.56 Å, 2/3 at 5.62 Å and 1/3 at 6.20 Å", "energy_meV_per_magnetic_atom": 7.8}]}, "ground_state": {"method": "r²SCAN", "program": "dft", "energy_above_hull_meV_per_atom": 18}, "notes_on_the_results": {"notes": ["By their coarse meshes of k-points, the list's energies can be several meV off.", "Going by its formulas, the lowest mixture of competing phases holds more trivalent Eu than the crystal does. r²SCAN binds that ion too weakly, and so puts the crystal too low against that mixture.", "The pairs that O bridges at over 140° are Eu–O–Eu at 5.62 Å (160°).", "This is the lowest state found from nine collinear starts. The list's distances and energies, per Eu, are from rougher runs with fewer k-points, on the structure relaxed from parallel spins. With the full k-points, and relaxed only where that promised a gain, the best other state lies 4.1 meV per Eu higher. The list leaves out further states, from +7.8 up."]}}